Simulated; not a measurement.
{"formula": "YTaO4", "space_group": "P2/c", "property": "surface energy and band edges", "of": {"face": "(1 1 -1)", "termination": "O, with 2 O at 0.20 Å beneath it as cut"}, "method": {"name": "r²SCAN on a slab, with HSE06 for the band edges that are marked so", "program": "dft", "known_error": "In our tests on ten faces, ionisation energies were on average 0.4 eV off in HSE06 and 0.8 in r²SCAN, and up to 1.1 and 1.7 too low (MgO), and seven faces' affinities 0.3 and 0.4 eV off on average, and up to 0.9 and 1.2; the surface energy is untested."}, "notes": ["The band edges are the crystal's own, and leave out the face's states in the gap.", "The cut breaks 8.6 Y–O (2.32 to 2.35 Å) and 4.3 Ta–O (1.98 Å) bonds per nm², for the two new faces together.", "The slab is bare and stoichiometric. A learned potential (PET-OMat) chose its cut and starting positions, from which r²SCAN relaxed it, with its middle held. A reconstruction may have been missed.", "The values leave out spin–orbit coupling.", "The remaining notes are on the crystal's structure and ground state.", "In a wide-gap oxide of Ti, V, Nb, Ta, Mo or W, the gap in r²SCAN is typically 0 to 15% below the measured edge of absorption, by our tests."], "values": {"surface_energy_J_per_m2": 0.97, "ionisation_energy_eV": 7.51, "electron_affinity_eV": 2.92, "ionisation_energy_hse06_eV": 8.26, "electron_affinity_hse06_eV": 2.56, "gap_at_face_eV": 4.32, "filled_surface_states_above_valence_top_eV": 0.26, "tensile_surface_stress_averaged_over_directions_N_per_m": 2.5, "outer_atoms_move_out_from_slab_middle_A": {"O": 0.09}}, "structure": {"cell": {"a": 5.115, "b": 5.459, "c": 5.305, "beta": 96.47}, "sites": [["Y", "2e", 0, 0.2339, 0.25], ["Ta", "2f", 0.5, 0.6947, 0.25], ["O", "4g", 0.2513, 0.0841, 0.5994], ["O", "4g", 0.2683, 0.4367, 0.9925]], "relaxed_in": "r²SCAN", "starting_structure": "a measured one from the Crystallography Open Database", "slab": {"atoms": 72, "thickness_A": 19.0, "surface_cell": {"a": 6.94, "b": 7.48, "gamma": 116.4}}}, "ground_state": {"method": "r²SCAN", "program": "dft", "energy_above_hull_meV_per_atom": 0, "magnetic_order": "none"}, "run_times": {"this_property": ["The learned potential PET-OMat, screening and relaxations of candidate slabs, 3 runs (at most 128 atoms): from 61 s (1 face) to 5.1 min (12 faces) on 16 vCPUs, summing to 7.6 min.", "r²SCAN relaxation in a fixed cell, 6 runs (cell with vacuum): from 24 s (24 atoms, 16 k-points, 6 steps) to 4.8 min (72 atoms, 9 k-points, 6 steps) on 16 vCPUs (AMD EPYC), summing to 13 min.", "r²SCAN single point, 8 runs: from 4 s (12 atoms, 84 k-points) to 31 s (48 atoms, 4 k-points, cell with vacuum) on 4 vCPUs (AMD EPYC), summing to 1.9 min.", "r²SCAN single point, 4 runs (cell with vacuum): from 9 s (36 atoms, 12 k-points) to 43 s (60 atoms, 12 k-points) on 16 vCPUs, summing to 1.9 min.", "r²SCAN single point with band energies, 3 runs (cell with vacuum): from 61 s (36 atoms, 16 k-points, bands at 38 k-points) to 2.9 min (72 atoms, 9 k-points, bands at 20 k-points) on 16 vCPUs (AMD EPYC), summing to 6.1 min.", "r²SCAN single point with band energies, 2 runs (12 atoms, bands at 1 k-point): 4 s (40 k-points) and 4 s (54 k-points) on 4 vCPUs (AMD EPYC).", "HSE06 single point with band energies (12 atoms, 40 k-points, bands at 4 k-points): 35 s on 16 vCPUs (Intel Xeon).", "HSE06 single point, 3 runs (cell with vacuum): from 2.4 min (24 atoms, 9 k-points) to 6.3 min (48 atoms, 4 k-points) on 16 vCPUs, summing to 14 min.", "Together these used 12 vCPU-hours.", "These runs were for 3 cuts of its faces together."]}}